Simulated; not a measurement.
{"series": "Wet etching by HF, with 3 further water molecules: MF₃–OSi(OH)₃", "what_changes": "the element M", "about": "These values are gathered from the members' own records, and the series may have further members that aren't given here. A pair of members is compared in the methods that have both. The methods disagree on it if two put it in opposite orders, each by more than any stated margin, and it's otherwise too close to tell if one is within that margin. Signs are counted likewise. A percentage is null where the mean size is within the margin. Agreement between methods doesn't show that they're right.", "quantities": [{"quantity": "the free-energy barrier at 25 °C, in kJ/mol, as the largest rise from the separate reactants, their complex or an intermediate", "methods_and_checks": ["Each cluster is a free molecule, whose name gives the bond that breaks after a dash, or as atoms 1 and 2 of its SMILES, and one step's rate isn't a film's etch rate. The functionals' values are def2-TZVPD single points by PySCF 2.15.1, in SMD water unless another continuum is named, on B3LYP-D4's structures, which a learned potential proposed, and with B3LYP-D4's vibrations. Any CCSD(T) is Psi4 1.11's DLPNO, with MP2's correction to the basis limit and ωB97M-V's solvation. The separate reactants are the cluster alone, and the etchant with its waters, each at 1 mol/L but for water, which is pure. Every method's barrier is along the path whose top is the lowest found by ωB97M-V, though it may start from a minimum beside that path, and every method's highest free energy is on that same path, which needn't be the lowest by the other methods. These calculations missed their check against measurements. ωB97M-V's barriers are 13 kJ/mol (17%) off on average for molecules in water, and order 49 of 53 clearly different pairs rightly, but its differences are about as far off as the measured ones are large. Against films' etch rates it's 27 kJ/mol (30%) off for Si, Ge and their compounds, and 44 (54%) too low for metals' oxides. It orders only 24 of 35 clear pairs of films rightly, and wrongly makes nitride faster than silica in dilute HF, and Ge slower than Si in H₂O₂.", {"for": ["SnF₃–OSi(OH)₃", "TiF₃–OSi(OH)₃", "ZrF₃–OSi(OH)₃", "HfF₃–OSi(OH)₃"], "about": "A metal starts with at most four neighbours here, fewer than it has in many solids, and so may react far more easily than its film. Its levels include its uptake of water, which is taken to be fast, so they aren't like for like with a nonmetal's. It can take up only the case's own few waters, which it shares with any second metal, so it may still have too few."}], "members": [{"member": "SiF₃–OSi(OH)₃", "note": "Associative.", "ωB97M-V": 27.2, "PBE0-D3(BJ)": 35.4, "r²SCAN-D4": 28.3, "LC-ωPBE-D3(BJ)": 31.3, "CCSD(T)": 35.8, "ωB97M-V in C-PCM": 34.0}, {"member": "GeF₃–OSi(OH)₃", "note": "Associative.", "ωB97M-V": 42.2, "PBE0-D3(BJ)": 38.7, "r²SCAN-D4": 44.1, "LC-ωPBE-D3(BJ)": 42.0, "ωB97M-V in C-PCM": 49.8}, {"member": "SnF₃–OSi(OH)₃", "note": "Binding first.", "ωB97M-V": 50.8, "PBE0-D3(BJ)": 60.4, "r²SCAN-D4": 55.1, "LC-ωPBE-D3(BJ)": 59.1, "ωB97M-V in C-PCM": 45.5}, {"member": "TiF₃–OSi(OH)₃", "note": "Binding first.", "ωB97M-V": 40.8, "PBE0-D3(BJ)": 32.9, "r²SCAN-D4": 36.1, "LC-ωPBE-D3(BJ)": 36.7, "ωB97M-V in C-PCM": 46.4}, {"member": "ZrF₃–OSi(OH)₃", "note": "Binding first.", "ωB97M-V": 31.1, "PBE0-D3(BJ)": 36.7, "r²SCAN-D4": 36.0, "LC-ωPBE-D3(BJ)": 33.7, "ωB97M-V in C-PCM": 24.5}, {"member": "HfF₃–OSi(OH)₃", "note": "Binding first.", "ωB97M-V": 31.1, "PBE0-D3(BJ)": 37.1, "r²SCAN-D4": 35.8, "LC-ωPBE-D3(BJ)": 34.5, "ωB97M-V in C-PCM": 23.6}], "agreement": {"margin": 4.0, "all methods": {"on_each_member's_sign": {"agree": 6, "disagree": 0}, "on_each_pair's_order": {"agree": 3, "disagree": 4, "too_close_to_tell": 8}}, "PBE0-D3(BJ) against ωB97M-V": {"on_each_member's_sign": {"agree": 6, "disagree": 0}, "on_each_pair's_order": {"agree": 5, "disagree": 1, "too_close_to_tell": 9}, "mean_difference": 3.0, "mean_absolute_difference_as_percent_of_the_mean_size": 18.3, "mean_absolute_difference_in_changes_between_members_as_percent_of_their_mean_size": 76.4}, "r²SCAN-D4 against ωB97M-V": {"on_each_member's_sign": {"agree": 6, "disagree": 0}, "on_each_pair's_order": {"agree": 9, "disagree": 0, "too_close_to_tell": 6}, "mean_difference": 2.03, "mean_absolute_difference_as_percent_of_the_mean_size": 9.7, "mean_absolute_difference_in_changes_between_members_as_percent_of_their_mean_size": 38.0}, "LC-ωPBE-D3(BJ) against ωB97M-V": {"on_each_member's_sign": {"agree": 6, "disagree": 0}, "on_each_pair's_order": {"agree": 9, "disagree": 0, "too_close_to_tell": 6}, "mean_difference": 2.35, "mean_absolute_difference_as_percent_of_the_mean_size": 10.2, "mean_absolute_difference_in_changes_between_members_as_percent_of_their_mean_size": 47.0}, "ωB97M-V in C-PCM against ωB97M-V": {"on_each_member's_sign": {"agree": 6, "disagree": 0}, "on_each_pair's_order": {"agree": 9, "disagree": 1, "too_close_to_tell": 5}, "mean_difference": 0.1, "mean_absolute_difference_as_percent_of_the_mean_size": 17.7, "mean_absolute_difference_in_changes_between_members_as_percent_of_their_mean_size": 78.6}}}, {"quantity": "the path's highest free energy above the separate reactants at 25 °C, in kJ/mol", "methods_and_checks": ["Each cluster is a free molecule, whose name gives the bond that breaks after a dash, or as atoms 1 and 2 of its SMILES, and one step's rate isn't a film's etch rate. The functionals' values are def2-TZVPD single points by PySCF 2.15.1, in SMD water unless another continuum is named, on B3LYP-D4's structures, which a learned potential proposed, and with B3LYP-D4's vibrations. Any CCSD(T) is Psi4 1.11's DLPNO, with MP2's correction to the basis limit and ωB97M-V's solvation. The separate reactants are the cluster alone, and the etchant with its waters, each at 1 mol/L but for water, which is pure. Every method's barrier is along the path whose top is the lowest found by ωB97M-V, though it may start from a minimum beside that path, and every method's highest free energy is on that same path, which needn't be the lowest by the other methods. These calculations missed their check against measurements. ωB97M-V's barriers are 13 kJ/mol (17%) off on average for molecules in water, and order 49 of 53 clearly different pairs rightly, but its differences are about as far off as the measured ones are large. Against films' etch rates it's 27 kJ/mol (30%) off for Si, Ge and their compounds, and 44 (54%) too low for metals' oxides. It orders only 24 of 35 clear pairs of films rightly, and wrongly makes nitride faster than silica in dilute HF, and Ge slower than Si in H₂O₂.", {"for": ["SnF₃–OSi(OH)₃", "TiF₃–OSi(OH)₃", "ZrF₃–OSi(OH)₃", "HfF₃–OSi(OH)₃"], "about": "A metal starts with at most four neighbours here, fewer than it has in many solids, and so may react far more easily than its film. Its levels include its uptake of water, which is taken to be fast, so they aren't like for like with a nonmetal's. It can take up only the case's own few waters, which it shares with any second metal, so it may still have too few."}], "members": [{"member": "SiF₃–OSi(OH)₃", "ωB97M-V": 24.3, "PBE0-D3(BJ)": 28.1, "r²SCAN-D4": 19.2, "LC-ωPBE-D3(BJ)": 27.0, "CCSD(T)": 35.8, "ωB97M-V in C-PCM": 34.0}, {"member": "GeF₃–OSi(OH)₃", "ωB97M-V": 20.4, "PBE0-D3(BJ)": 17.1, "r²SCAN-D4": 14.6, "LC-ωPBE-D3(BJ)": 20.9, "ωB97M-V in C-PCM": 27.5}, {"member": "SnF₃–OSi(OH)₃", "ωB97M-V": -63.9, "PBE0-D3(BJ)": -45.5, "r²SCAN-D4": -72.4, "LC-ωPBE-D3(BJ)": -52.4, "ωB97M-V in C-PCM": -72.4}, {"member": "TiF₃–OSi(OH)₃", "ωB97M-V": -4.7, "PBE0-D3(BJ)": 0.1, "r²SCAN-D4": -11.3, "LC-ωPBE-D3(BJ)": 2.5, "ωB97M-V in C-PCM": -12.6}, {"member": "ZrF₃–OSi(OH)₃", "ωB97M-V": -36.0, "PBE0-D3(BJ)": -16.9, "r²SCAN-D4": -32.9, "LC-ωPBE-D3(BJ)": -26.3, "ωB97M-V in C-PCM": -71.6}, {"member": "HfF₃–OSi(OH)₃", "ωB97M-V": -48.9, "PBE0-D3(BJ)": -28.5, "r²SCAN-D4": -45.3, "LC-ωPBE-D3(BJ)": -39.0, "ωB97M-V in C-PCM": -87.2}], "agreement": {"margin": 4.0, "all methods": {"on_each_member's_sign": {"agree": 5, "disagree": 0, "too_close_to_tell": 1}, "on_each_pair's_order": {"agree": 12, "disagree": 1, "too_close_to_tell": 2}}, "PBE0-D3(BJ) against ωB97M-V": {"on_each_member's_sign": {"agree": 5, "disagree": 0, "too_close_to_tell": 1}, "on_each_pair's_order": {"agree": 14, "disagree": 0, "too_close_to_tell": 1}, "mean_difference": 10.5, "mean_absolute_difference_as_percent_of_the_mean_size": 35.2, "mean_absolute_difference_in_changes_between_members_as_percent_of_their_mean_size": 26.2}, "r²SCAN-D4 against ωB97M-V": {"on_each_member's_sign": {"agree": 6, "disagree": 0}, "on_each_pair's_order": {"agree": 14, "disagree": 0, "too_close_to_tell": 1}, "mean_difference": -3.22, "mean_absolute_difference_as_percent_of_the_mean_size": 16.5, "mean_absolute_difference_in_changes_between_members_as_percent_of_their_mean_size": 13.3}, "LC-ωPBE-D3(BJ) against ωB97M-V": {"on_each_member's_sign": {"agree": 5, "disagree": 0, "too_close_to_tell": 1}, "on_each_pair's_order": {"agree": 14, "disagree": 0, "too_close_to_tell": 1}, "mean_difference": 6.92, "mean_absolute_difference_as_percent_of_the_mean_size": 20.9, "mean_absolute_difference_in_changes_between_members_as_percent_of_their_mean_size": 11.6}, "ωB97M-V in C-PCM against ωB97M-V": {"on_each_member's_sign": {"agree": 6, "disagree": 0}, "on_each_pair's_order": {"agree": 12, "disagree": 1, "too_close_to_tell": 2}, "mean_difference": -12.2, "mean_absolute_difference_as_percent_of_the_mean_size": 54.0, "mean_absolute_difference_in_changes_between_members_as_percent_of_their_mean_size": 54.2}}}, {"quantity": "the free energy of the whole reaction with the neutral reagent, between separate molecules with no explicit water at 25 °C, in kJ/mol", "methods_and_checks": ["Each cluster is a free molecule, whose name gives the bond that breaks after a dash, or as atoms 1 and 2 of its SMILES, and one step's rate isn't a film's etch rate. The functionals' values are def2-TZVPD single points by PySCF 2.15.1, in SMD water unless another continuum is named, on B3LYP-D4's structures, which a learned potential proposed, and with B3LYP-D4's vibrations. Any CCSD(T) is Psi4 1.11's DLPNO, with MP2's correction to the basis limit and ωB97M-V's solvation. The separate reactants are the cluster alone, and the etchant with its waters, each at 1 mol/L but for water, which is pure.", "Against eight measured equilibria, ωB97M-V's net reactions are 28 kJ/mol (109%) too favourable for the four in which HF replaces a borate's OH, and 6 (47%) off on average for the rest.", "Against the NBS tables (Wagman et al., J. Phys. Chem. Ref. Data 11, Suppl. 2, 1982), ωB97M-V in SMD hydrates a lone HF 14 kJ/mol (43%) too weakly, and a water 4 kJ/mol (16%) too strongly, which by itself makes the side with HF too high."], "members": [{"member": "SiF₃–OSi(OH)₃", "ωB97M-V": -12.5, "PBE0-D3(BJ)": -11.0, "r²SCAN-D4": -15.7, "LC-ωPBE-D3(BJ)": -8.5, "CCSD(T)": -12.9, "ωB97M-V in C-PCM": -8.7}, {"member": "GeF₃–OSi(OH)₃", "ωB97M-V": -5.7, "PBE0-D3(BJ)": -4.8, "r²SCAN-D4": -9.0, "LC-ωPBE-D3(BJ)": -3.4, "CCSD(T)": -2.5, "ωB97M-V in C-PCM": 2.8}, {"member": "SnF₃–OSi(OH)₃", "ωB97M-V": -12.9, "PBE0-D3(BJ)": -12.0, "r²SCAN-D4": -16.4, "LC-ωPBE-D3(BJ)": -12.3, "CCSD(T)": -9.1, "ωB97M-V in C-PCM": -2.1}, {"member": "TiF₃–OSi(OH)₃", "ωB97M-V": -27.1, "PBE0-D3(BJ)": -24.3, "r²SCAN-D4": -30.7, "LC-ωPBE-D3(BJ)": -28.6, "CCSD(T)": -21.6, "ωB97M-V in C-PCM": -19.6}, {"member": "ZrF₃–OSi(OH)₃", "ωB97M-V": -38.8, "PBE0-D3(BJ)": -36.8, "r²SCAN-D4": -42.7, "LC-ωPBE-D3(BJ)": -39.8, "CCSD(T)": -34.6, "ωB97M-V in C-PCM": -31.5}, {"member": "HfF₃–OSi(OH)₃", "ωB97M-V": -36.7, "PBE0-D3(BJ)": -35.3, "r²SCAN-D4": -41.2, "LC-ωPBE-D3(BJ)": -37.6, "CCSD(T)": -33.5, "ωB97M-V in C-PCM": -28.5}], "agreement": {"margin": 4.0, "all methods": {"on_each_member's_sign": {"agree": 4, "disagree": 0, "too_close_to_tell": 2}, "on_each_pair's_order": {"agree": 13, "disagree": 0, "too_close_to_tell": 2}}, "PBE0-D3(BJ) against ωB97M-V": {"on_each_member's_sign": {"agree": 6, "disagree": 0}, "on_each_pair's_order": {"agree": 13, "disagree": 0, "too_close_to_tell": 2}, "mean_difference": 1.58, "mean_absolute_difference_as_percent_of_the_mean_size": 7.1, "mean_absolute_difference_in_changes_between_members_as_percent_of_their_mean_size": 5.1}, "r²SCAN-D4 against ωB97M-V": {"on_each_member's_sign": {"agree": 6, "disagree": 0}, "on_each_pair's_order": {"agree": 13, "disagree": 0, "too_close_to_tell": 2}, "mean_difference": -3.67, "mean_absolute_difference_as_percent_of_the_mean_size": 16.5, "mean_absolute_difference_in_changes_between_members_as_percent_of_their_mean_size": 3.3}, "LC-ωPBE-D3(BJ) against ωB97M-V": {"on_each_member's_sign": {"agree": 5, "disagree": 0, "too_close_to_tell": 1}, "on_each_pair's_order": {"agree": 13, "disagree": 0, "too_close_to_tell": 2}, "mean_difference": 0.583, "mean_absolute_difference_as_percent_of_the_mean_size": 7.7, "mean_absolute_difference_in_changes_between_members_as_percent_of_their_mean_size": 15.4}, "CCSD(T) against ωB97M-V": {"on_each_member's_sign": {"agree": 5, "disagree": 0, "too_close_to_tell": 1}, "on_each_pair's_order": {"agree": 13, "disagree": 0, "too_close_to_tell": 2}, "mean_difference": 3.25, "mean_absolute_difference_as_percent_of_the_mean_size": 15.2, "mean_absolute_difference_in_changes_between_members_as_percent_of_their_mean_size": 13.1}, "ωB97M-V in C-PCM against ωB97M-V": {"on_each_member's_sign": {"agree": 4, "disagree": 0, "too_close_to_tell": 2}, "on_each_pair's_order": {"agree": 13, "disagree": 0, "too_close_to_tell": 2}, "mean_difference": 7.68, "mean_absolute_difference_as_percent_of_the_mean_size": 34.5, "mean_absolute_difference_in_changes_between_members_as_percent_of_their_mean_size": 15.6}}}]}